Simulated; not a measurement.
{"formula": "SrTm2O4", "space_group": "Pnma", "property": "dielectric response", "method": {"name": "r²SCAN perturbation theory, at 0 K", "program": "our DFT code", "known_error": "In our tests against measurements, in r²SCAN, electronic permittivities of main-group and closed-shell compounds were typically 4% too high (65 crystals), and static ones under 20 were 4% off (85, mostly measured at room temperature); in oxides with 4f in the core, three electronic ones were within 7% and four static ones under 30 were 1 to 22% off."}, "notes": ["The indices and the reflectance, at normal incidence, hold well below the gap and above the vibrations, and the polarisability is by Clausius and Mossotti's relation. A single permittivity is a mean over directions, and the single index and the reflectance follow from the mean electronic permittivity. The principal indices are listed lowest first, and the birefringence is their spread.", "Tensors have x along a and y in the plane of a and b, and a Born tensor is that of the atom at its site's listed position, with a row for each direction of the field. An element's sites are numbered in the structure's order.", "The listed frequencies are harmonic, at Γ and transverse, with each degenerate set given once. Stability away from Γ wasn't calculated.", "The remaining notes are on the crystal's structure and ground state.", "Tm is calculated as trivalent, with its 4f electrons held in the core, so their moment and levels are left out. Its PAW file is pslibrary's, regenerated with an added f projector that was set by agreement with VASP.", "Tm's empty 4f level may really lie below the conduction band, and narrow the gap.", "The gap in r²SCAN is usually too narrow, unless a real 4f level lies inside it."], "values": {"static_permittivity": 16.8, "electronic_permittivity": 3.82, "ionic_permittivity": 13.0, "refractive_index": 1.95, "principal_refractive_indices": [1.931, 1.953, 1.976], "birefringence": 0.045, "reflectance_below_the_gap": 0.104, "electronic_polarisability_Å3_per_formula_unit": 11.3, "static_permittivity_tensor": [[17.6, 0, 0], [0, 17.1, 0], [0, 0, 15.7]], "electronic_permittivity_tensor": [[3.73, 0, 0], [0, 3.91, 0], [0, 0, 3.81]], "born_charges_e": [{"site": "Sr", "mean": 2.47, "tensor": [[2.61, 0, 0.06], [0, 2.36, 0], [0.06, 0, 2.44]]}, {"site": "Tm1", "mean": 3.73, "tensor": [[3.39, 0, -0.15], [0, 3.9, 0], [-0.08, 0, 3.9]]}, {"site": "Tm2", "mean": 3.68, "tensor": [[3.45, 0, -0.22], [0, 4.08, 0], [-0.14, 0, 3.5]]}, {"site": "O1", "mean": -2.46, "tensor": [[-2.32, 0, -0.02], [0, -2.63, 0], [0.08, 0, -2.44]]}, {"site": "O2", "mean": -2.48, "tensor": [[-2.84, 0, -0.05], [0, -2.6, 0], [-0.06, 0, -2.0]]}, {"site": "O3", "mean": -2.45, "tensor": [[-2.32, 0, 0.02], [0, -2.59, 0], [-0.01, 0, -2.45]]}, {"site": "O4", "mean": -2.49, "tensor": [[-1.98, 0, 0.37], [0, -2.52, 0], [0.51, 0, -2.96]]}], "infrared_active_frequencies_cm-1": [70, 76, 78, 90, 101, 104, 129, 137, 158, 170, 189, 197, 223, 237, 268, 280, 283, 298, 298, 300, 358, 362, 385, 418, 429, 453, 486, 487, 556, 561, 606, 611], "permittivity_that_each_adds": [0.52, 0.02, 0.0, 0.08, 0.02, 0.0, 0.26, 0.09, 1.23, 0.54, 0.0, 0.02, 0.0, 0.53, 4.29, 0.24, 2.72, 0.0, 1.77, 0.1, 0.0, 0.01, 0.0, 0.25, 0.08, 0.14, 0.01, 0.0, 0.0, 0.0, 0.0, 0.02], "other_optical_frequencies_cm-1": [60, 68, 73, 79, 84, 87, 93, 94, 97, 99, 110, 112, 114, 128, 148, 156, 169, 172, 187, 195, 201, 215, 248, 279, 289, 303, 303, 312, 336, 337, 341, 349, 356, 363, 384, 386, 394, 402, 427, 427, 429, 432, 451, 453, 496, 502, 569, 618, 625], "highest_polar_longitudinal_frequency_cm-1": 630}, "structure": {"cell": {"a": 9.966, "b": 3.344, "c": 11.744}, "sites": [["Sr", "4c", 0.2467, 0.25, 0.1504], ["Tm", "4c", 0.0745, 0.25, 0.388], ["Tm", "4c", 0.0781, 0.25, 0.8907], ["O", "4c", 0.0747, 0.25, 0.5764], ["O", "4c", 0.2898, 0.25, 0.8296], ["O", "4c", 0.3773, 0.25, 0.5201], ["O", "4c", 0.4827, 0.25, 0.2834]], "relaxed_in": "r²SCAN", "starting_structure": "a measured one from the Crystallography Open Database"}, "ground_state": {"method": "r²SCAN", "program": "our DFT code", "energy_above_hull_meV_per_atom": 0, "magnetic_order_without_4f_moments": "none"}, "notes_on_the_results": {"notes": ["Of the 13.0 that the ions add to the mean permittivity, 4.29 comes from the vibration at 268 cm⁻¹ (kinetic energy 88% O), 2.72 from that at 283 cm⁻¹ (81% O and 19% Tm) and 1.77 from that at 298 cm⁻¹ (90% O). The lowest vibration that adds 0.1 or more is at 70 cm⁻¹ (80% Tm and 17% O), and adds 0.52. The polar vibrations' mean frequency, weighted by what each adds and taken over inverse squares, is 195 cm⁻¹.", "The lowest optical vibration's kinetic energy is 85% Tm, and the highest one's 96% O.", "The structure's symmetry forbids piezoelectricity."]}, "run_times": {"this_property": ["Our DFT code, r²SCAN DFPT Γ-point phonons, permittivity and Born charges with their ground state (28 atoms, 24 k-points, 160-point k-mesh for the field's response in a reduced basis): 11 min on 16 vCPUs (AMD EPYC)."]}}